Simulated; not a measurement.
{"formula": "LaAgAu4Ga2", "space_group": "R-3m", "property": "optical response and colour of a metal", "method": {"name": "r²SCAN", "program": "dft", "known_error": "In our tests on 21 metals, its reflectance near 633 nm missed the measured one by 4 percentage points in the median, but by 19 to 28 in copper, TiN and AuAl₂, and in an earlier test by 38 in VN."}, "notes": ["The spectrum is that of independent particles, without local fields or spin–orbit coupling. The free electrons' damping isn't calculated, but taken as 0.1 eV. The transitions between bands are smeared by 0.1 eV, and their lifetimes, which would smooth peaks and dips, are left out.", "A reflectance is a flat surface's at normal incidence, and the colour is that of its mirror reflection in daylight. They and ε are means over polarisations. The film is free-standing and has that mean ε, and the sunlight is AM1.5G. The sphere is far smaller than the wavelength, and a value for a range is a mean over photon energy. The dip is the lowest clear local minimum from 390 to 750 nm, and its place is only rough.", "r²SCAN puts the filled d bands of Au too high, so any transitions from them begin too low, in a true metal by some tenths of an eV. r²SCAN misplaces the f levels of La, so the transitions from or to them are unreliable.", "The lowest plasmon is taken as the first energy at which ε₁ rises through zero with an ε₂ under 2, or under 5 if that zero is sharp. The strongest peak of energy loss can lie far higher. Over 8 eV ε₁ often grazes zero, so the plasmon can be many eV wide, and another zero could have counted. Its energy hasn't been tested against measurement."], "values": {"unscreened_plasma_energy_of_free_electrons_eV": 4.99, "least_unscreened_plasma_energy_over_polarisations_eV": 2.75, "polarisation_of_plasmon_and_onset": "across c", "lowest_plasmon_eV": 11.86, "interband_onset_eV": null, "reflectance_percent": {"450 nm": 60, "550 nm": 63, "633 nm": 68, "650 nm": 69}, "permittivity_at_633_nm": {"ε1": -10, "ε2": 17}, "dip_in_reflectance": {"wavelength_nm": 510, "reflectance_percent": 60}, "interband_ε2": {"0.5 eV": 69, "0.75 eV": 50, "1 eV": 58, "1.25 eV": 43, "1.5 eV": 26, "2 eV": 16, "3 eV": 7.9, "5 eV": 6.2}, "plasmonic_quality_−ε1/ε2_at_633_nm": 0.62, "colour_CIELAB": {"L*": 84, "a*": 2, "b*": 5, "C*": 5}, "sunlight_absorbed_by_an_opaque_piece_percent": 32, "daylight_through_a_10_nm_film_percent": 28, "width_of_hyperbolic_range_eV": 0.0, "absorption_of_a_small_sphere_in_water_um2_per_um3": {"400 to 700 nm": 22, "700 to 1350 nm": 3.3}, "mean_interband_ε2_from_800_to_2500_nm": 48}, "structure": {"cell": {"a": 4.444, "c": 28.209}, "sites": [["La", "3a", 0, 0, 0], ["Ag", "3b", 0, 0, 0.5], ["Au", "6c", 0, 0, 0.1261], ["Au", "6c", 0, 0, 0.3974], ["Ga", "6c", 0, 0, 0.2405]], "relaxed_in": "r²SCAN", "starting_structure": "a calculated one from the Alexandria database"}, "ground_state": {"method": "r²SCAN", "program": "dft", "energy_above_hull_meV_per_atom": 96, "magnetic_order": "none"}, "notes_on_the_results": {"notes": ["The free electrons' plasma energy is 4.99 eV (5.8 across c and 2.8 along c). The plasmon is given for light polarised across c, where the crystal conducts best. With the transitions between bands, the lowest plasmon lies at 11.86 eV, where that polarisation's ε₁ rises through zero and ε₂, with the free electrons' part, is 1.3.", "Up to 8 eV, the mean ε₂ of the transitions between bands has a local peak of 10 at 3.4 eV. For light polarised across c, the ε₂ of the transitions between bands is already over 1 at 0.3 eV, the lowest energy that is looked at, so no onset is given. A clear window, in which it stays under 1 just above the plasmon, is looked for only where the plasmon lies under 5 eV.", "At 633 nm, by axis, ε is −15 + 13i across c and −0.99 + 24i along c. Depending on the polarisation, it reflects 74% across c and 57% along c, a contrast of 17 points.", "The absorption of a small sphere of it in water has no strong, clear peak between 0.5 and 5 eV, but rises to 84 μm² per μm³ by 5 eV. The sphere's plasmon needs ε₁ near −3.5 and a small ε₂.", "From 0.37 eV to 1.11 eV, ε₁ is negative for one polarisation and positive for another, and that is the widest of several such stretches. But to count as hyperbolic it has to be larger in size than ε₂ in both, and no such range is 0.05 eV wide. Within that stretch it comes nearest at 0.55 eV, where ε is −91 + 102i across c and 27 + 30i along c."]}, "run_times": {"this_property": ["r²SCAN single point with independent-particle optics (8 atoms, 400 k-points, 126 bands, k·p interpolation between the k-points): 62 s on 4 vCPUs (AMD EPYC)."]}}